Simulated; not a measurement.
{"formula": "RbTl2Sn2Cl7", "space_group": "Imm2", "property": "orbital make-up of the electronic states", "method": {"name": "r²SCAN+rVV10, with Löwdin's projections of the states", "program": "our DFT code", "known_error": "In our tests on 61 crystals, our DFT code and VASP agreed within 0.05 eV on a centre and 1 point on a share nine times in ten, but another choice of orbitals often changes a share by 10 to 60% of itself, and typically moves a centre by 0.1 eV, or by 0.3 for an early metal's d and 0.7 for a metal's p."}, "notes": ["Our DFT code projects the states on free atoms' orbitals, made orthogonal by Löwdin's method, and our own script averages over energy, so counts and shares are approximate.", "A shell's centre is the mean energy of the middle 80% of its filled states, over all its element's atoms, and its marks are the means around their 10% and 90% points. Its count includes its share of the bonds, so a formally empty shell has one too.", "Energies are from the valence-band top, and states are counted down to −17 eV. A shell may have gaps between its marks, so its centre is a mean and needn't be a level. Weight in a distant band can pull a mark far out, and the centre too.", "The shares of the highest filled and the lowest empty state are means over any states that are degenerate with them. Those within 0.3 eV can differ, since a flatter band nearby can outweigh that state.", "The rest of the states lies in shells that aren't named, such as most elements' outer s, or in no orbital, as between the atoms. Most metals' empty p shells aren't projected on, so their neighbours' counts and shares take in part of that weight.", "These states are calculated without spin–orbit coupling, which would split Rb 4p, Sn 5p and Tl 6p.", "The remaining notes are on the crystal's structure and ground state.", "Without spin–orbit coupling, the gap in r²SCAN+rVV10 of a halide of Tl or Pb is typically about 10% too narrow.", "With spin–orbit coupling a gap in r²SCAN+rVV10 is usually too narrow, so it needn't be nearer the real one than the gap without."], "values": {"filled_shells": {"Rb 4p": {"electrons_per_atom": 6.0, "centre_eV": -10.48, "lower_mark_eV": -10.5, "upper_mark_eV": -10.4}, "Tl 6s": {"electrons_per_atom": 1.9, "centre_eV": -4.14, "lower_mark_eV": -5.7, "upper_mark_eV": -1.3}, "Tl 6p": {"electrons_per_atom": 0.8, "centre_eV": null, "lower_mark_eV": null, "upper_mark_eV": -1.9}, "Sn 5s": {"electrons_per_atom": 1.8, "centre_eV": -5.14, "lower_mark_eV": -9.1, "upper_mark_eV": -0.6}, "Sn 5p": {"electrons_per_atom": 1.5, "centre_eV": null, "lower_mark_eV": null, "upper_mark_eV": -1.5}, "Cl 3p": {"electrons_per_atom": 5.5, "centre_eV": -2.96, "lower_mark_eV": -4.8, "upper_mark_eV": -1.8}}, "shares_within_0.3_eV_of_the_valence_band_top_percent": {"Cl 3p": 48, "Sn 5s": 30, "Sn 5p": 11, "Tl 6s": 7, "Tl 6p": 3, "the rest": 2}, "shares_within_0.3_eV_of_the_conduction_band_bottom_percent": {"Sn 5p": 40, "Tl 6p": 34, "Cl 3p": 9, "Sn 5s": 3, "Tl 6s": 1, "the rest": 12}, "shares_of_the_highest_filled_state_percent": {"Cl 3p": 47, "Sn 5s": 28, "Sn 5p": 9, "Tl 6s": 9, "Tl 6p": 5, "the rest": 2}, "shares_of_the_lowest_empty_state_percent": {"Sn 5p": 47, "Tl 6p": 27, "Cl 3p": 8, "Sn 5s": 4, "Tl 6s": 2, "the rest": 12}}, "structure": {"cell": {"a": 5.5, "b": 23.607, "c": 6.16}, "sites": [["Rb", "2a", 0, 0, 0], ["Tl", "4d", 0, 0.2886, 0.4253], ["Sn", "4d", 0, 0.3906, 0.0239], ["Cl", "2b", 0, 0.5, 0.139], ["Cl", "4d", 0, 0.1029, 0.5246], ["Cl", "4d", 0, 0.268, 0.9018], ["Cl", "4d", 0, 0.4159, 0.6275]], "relaxed_in": "r²SCAN+rVV10", "starting_structure": "a calculated one from the Alexandria database"}, "ground_state": {"method": "r²SCAN+rVV10", "program": "our DFT code", "energy_above_hull_meV_per_atom": 73, "magnetic_order": "none"}, "notes_on_the_results": {"notes": ["Part of Tl 6p lies far down, among the s bands, which pull its lower mark down to −15.2 eV, and can pull its centre too, which comes out at −5.25 eV, so neither is given as a value.", "Part of Sn 5p lies far down, among the s bands, which pull its lower mark down to −15.3 eV, and can pull its centre too, which comes out at −5.42 eV, so neither is given as a value.", "The highest energy at which Rb 4p holds most of the states is −10.41 eV, and the next band begins 2.60 eV above that."]}, "run_times": {"this_property": ["Our DFT code, r²SCAN+rVV10 single point with density of states (12 atoms, 5×5×5 k-mesh, 11×11×11 k-mesh for the density of states): 74 s on 16 vCPUs (Intel Xeon)."]}}